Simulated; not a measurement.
{"defect": "F in place of O", "place": "9.9 Å from the electrode's outer plane at interface 1, in the monoclinic HfO₂", "stack": "monoclinic HfO₂(010) between W(110) electrodes with 5.6 more O per nm²", "series": ["F in place of O, in a stack of monoclinic HfO₂(010) between W(110) electrodes with 5.6 more O per nm², by its depth", "Impurities in place of O in the middle of the oxide, in a stack of monoclinic HfO₂(010) between W(110) electrodes with 5.6 more O per nm², by the element", "F in place of O in the middle of the oxide, for monoclinic HfO₂ between electrodes, by the electrode"], "model": "The clean cell has 255 atoms and an area of 107 Å², with sides of 10.6 and 10.2 Å. It repeats the electrode and the oxide with no vacuum, so it's a shorted capacitor with two interfaces, whose outer planes of metal are 21.5 Å apart. The electrode is 5 atomic planes of bcc W(110). It's strained by +1.9% and −1.6% in the plane, to fit the oxide, which has r²SCAN's lattice. The oxide has 6 O atoms beyond its formula for each interface. From interface 1 to 2, its planes of 8 cations have 14, 16, 16, 16, 16, 16, 16 and 14 O atoms before, between and after them. The learned potential PET-MAD annealed its faces from 2200 K, with springs that kept the electrode whole and the layers from mixing. r²SCAN took the lowest of 3 such stacks, tried 28 local disturbances on it (none of the last round lowered it by over 0.06 eV), and relaxed its atoms and period. It is one model, and a real interface has many structures.", "method": "Plane-wave PAW DFT, with waves that fade out about a cutoff of 510 eV and end at 561, a shifted 2×2×1 k-mesh and 0.2 eV of Gaussian smearing, extrapolated to none. The meta-GGA r²SCAN and the screened hybrid HSE06 each relaxed all the atoms, and the meta-GGA LAK is a single point on r²SCAN's structures. Each functional's last run had a search for lower electronic states, and a free spin unless a note says otherwise. A hybrid gives the oxide the widest gap of these, and is the least suited to the metal. The learned potential PET-MAD relaxed 12 starts at this site. r²SCAN relaxed 1 of the resulting forms, and then the lowest with its ions moved as for a higher and a lower charge. HSE06 began from r²SCAN's lowest, from any near rival of another charge, and with those moves if a level lay near the Fermi level. Before r²SCAN's lowest form was chosen, another learned potential relaxed 64 distortions of the best so far, which gave no new form to try. The lattice is the clean stack's. Every formation energy includes r²SCAN's step to a 4×4×1 mesh, which is −0.03 eV. The oxide's band edges are its bulk's in the same functional, lined up by the potential at its inner atoms. The cell is neutral, so any charge on the defect comes from the electrodes, whose Fermi level sets it. Every value is for this cell's 9.4 × 10¹³ defects per cm², with no correction to a lone defect. Inside the oxide that density favours smaller charges, lowers a positive defect's levels and raises a negative one's. No value has vibrations or temperature.", "known_errors": "Against 10 measured barriers for electrons, in stacks with stoichiometric interfaces, HSE06 was 1.34 eV off on average (42% of their size), mostly too low. That failed our check, as it did no better between like cases than predicting no change. Against 8 measured barriers for electrons, in stacks with oxidised interfaces, HSE06 was 0.80 eV off on average (25% of their size), mostly too low. That failed our check, as it did no better between like cases than predicting no change. A defect's shift of the barrier had the measured sign in 9 of 9 cases in HSE06, as a median over sites, though 7 of those medians were under 0.1 eV. No formation energy or size of a shift was checked. Where this model's barriers differ from a real gate's, a defect inside the oxide can take another charge there, and its energy differs by about its charge times that. In r²SCAN, doubling the cell's area (at one k-point) lowered the formation energies of charged defects inside the oxide by 0.07 to 0.21 eV in HfO₂ (four cases, averaging 3.5% of their mean size) and by 0.4 to 0.5 eV in SiO₂ (three, 23%). It moved two in amorphous Al₂O₃ by −0.1 and +0.7 eV, the second of which had rebuilt the small cell's glass, and two at an interface by up to 0.06 eV. A harder search, from other random starts, agreed within 0.02 eV in 22 of 23 sampled cases, and lowered one O vacancy in a glass by 1.4 eV (23%). Both used only PET-MAD. Further starts from another learned potential lowered 5 of 50 cases by over 0.1 eV, by a median of 0.4 eV (19%) and up to 4.8, and the method says whether this case had those. No search annealed, so a lower form can still be missed, above all in a glass.", "conventions": "A formation energy exchanges atoms with F₂ molecules and O₂ molecules. Edges and peaks count from the Fermi level, and the near atoms' places from the defect, with z rising through the oxide from interface 1 to 2. The barrier runs from the Fermi level to the oxide's conduction edge, and HSE06's is for its own relaxed stack. The bands' shift fades towards a far electrode because the two are shorted. A peak is one in the density of Kohn–Sham states on the oxide's atoms near the defect, between −5 and +2.8 eV, and isn't a charge transition level. An orbital of both spins that lay wholly on those atoms would count as two states. The defect's charge state counts from the clean site, and is inferred from the count of electrons, the spin and the electrode's gain of Bader electrons, where those agree. Other charge states are given if they were found within 0.7 eV in r²SCAN, or 0.35 in HSE06. The electrode's gain is a tenth to four fifths of the charge, since the oxide's polarisation offsets part of it, and its outer layer can take part.", "the_site_in_the_clean_stack_in_r²SCAN": [{"atom": "O155", "bonds_angstrom": ["Hf 2.03", "Hf 2.05", "Hf 2.15"], "bader_charge": -1.34}], "formation_energy_eV": {"HSE06": 0.41, "LAK": 0.38, "r²SCAN": 0.44}, "inferred_charge_state": {"HSE06": "+1", "LAK": "+1", "r²SCAN": "+1"}, "electron_barrier_of_the_clean_interface_eV": {"HSE06": 1.43, "LAK": 1.19, "r²SCAN": 1.08}, "agreement_of_the_functionals": {"formation_energy": "the same sign in all, with a spread of 0.06 eV, or 15% of its mean size"}, "relaxed_structure": {"HSE06": {"bonds_angstrom": {"F256": {"Hf163": 2.15, "Hf139": 2.18, "Hf159": 2.3}}, "largest_move_of_a_host_atom_angstrom": {"within 5 Å": 0.15, "beyond": 0.06}, "near_atoms_angstrom": {"F256": [0.0, 0.0, 0.0], "Hf163": [0.03, -1.79, 1.2], "Hf139": [-0.95, 1.18, -1.57], "Hf159": [1.84, 1.15, 0.75], "O145": [0.54, 2.38, -0.43], "O167": [1.72, -0.63, 1.77], "O142": [-2.57, 0.07, -0.79], "O131": [-0.86, -0.6, -2.56], "O143": [2.66, 0.07, -0.79], "O179": [-0.88, -0.61, 2.58], "O151": [-1.24, -2.54, -0.34], "O147": [1.39, -2.55, -0.43], "O175": [0.42, 1.96, 2.25], "O149": [-2.1, 2.51, -0.37], "O127": [0.39, 2.01, -2.95], "Hf134": [-2.6, -1.67, -1.91], "Hf161": [-0.82, 3.38, 1.14]}}, "r²SCAN": {"bonds_angstrom": {"F256": {"Hf163": 2.15, "Hf139": 2.18, "Hf159": 2.29}}, "largest_move_of_a_host_atom_angstrom": {"within 5 Å": 0.14, "beyond": 0.05}}}, "electrons": {"HSE06": {"oxide_edges_nearest_the_defect_in_the_clean_stack_eV": {"valence": -4.03, "conduction": 1.65}, "those_edges_as_the_layer_of_defects_shifts_them_eV": {"valence": -4.37, "conduction": 1.31}, "peaks_that_it_adds_in_that_gap": "none found", "bader_electrons_gained_by_the_electrode": 0.39, "bader_charges": {"F256": -0.82, "Hf163": 2.77, "Hf139": 2.79, "Hf159": 2.77}, "their_changes_from_the_clean_stack": {"Hf163": 0.0, "Hf139": 0.02, "Hf159": 0.0}, "spin_on_the_near_atoms_muB": 0.0, "shift_of_the_oxide's_bands_eV_by_distance_from_that_interface": {"4 Å": -0.16, "7 Å": -0.29, "11 Å": -0.33, "15 Å": -0.25, "18 Å": -0.12}}, "LAK": {"oxide_edges_nearest_the_defect_in_the_clean_stack_eV": {"valence": -3.41, "conduction": 1.39}, "those_edges_as_the_layer_of_defects_shifts_them_eV": {"valence": -3.74, "conduction": 1.06}, "peaks_that_it_adds_in_that_gap": "none found", "bader_electrons_gained_by_the_electrode": 0.41, "bader_charges": {"F256": -0.82, "Hf163": 2.78, "Hf139": 2.79, "Hf159": 2.78}, "their_changes_from_the_clean_stack": {"Hf163": 0.0, "Hf139": 0.01, "Hf159": 0.0}, "spin_on_the_near_atoms_muB": 0.0, "shift_of_the_oxide's_bands_eV_by_distance_from_that_interface": {"4 Å": -0.15, "7 Å": -0.28, "11 Å": -0.32, "15 Å": -0.24, "18 Å": -0.12}}, "r²SCAN": {"oxide_edges_nearest_the_defect_in_the_clean_stack_eV": {"valence": -3.31, "conduction": 1.28}, "those_edges_as_the_layer_of_defects_shifts_them_eV": {"valence": -3.62, "conduction": 0.96}, "peaks_that_it_adds_in_that_gap": "none found", "bader_electrons_gained_by_the_electrode": 0.39, "bader_charges": {"F256": -0.81, "Hf163": 2.73, "Hf139": 2.74, "Hf159": 2.73}, "their_changes_from_the_clean_stack": {"Hf163": 0.0, "Hf139": 0.02, "Hf159": 0.0}, "spin_on_the_near_atoms_muB": 0.0, "shift_of_the_oxide's_bands_eV_by_distance_from_that_interface": {"4 Å": -0.14, "7 Å": -0.27, "11 Å": -0.31, "15 Å": -0.23, "18 Å": -0.11}}}, "run_times": ["search of the defect's forms with the learned potential PET-MAD (255 atoms): 89 s on 16 vCPUs (Intel Xeon).", "relaxation with r²SCAN (255 atoms): 265 s on 16 vCPUs (AMD EPYC).", "single point with r²SCAN, 4 runs (255 atoms): 250 to 1,265 s each on 32 vCPUs (AMD EPYC, Intel Xeon).", "relaxation with r²SCAN, 3 runs (255 atoms): 559 to 869 s each on 32 vCPUs (AMD EPYC, Intel Xeon).", "relaxations with a learned potential, and not DFT (255 atoms): 13 s on one shared H100.", "single point with HSE06, 2 runs (255 atoms): 220 s each on one H200.", "relaxation with HSE06 (255 atoms): 44 s on one H200.", "relaxation with HSE06 (255 atoms): 53 s on one H100.", "single point with HSE06 (255 atoms): 300 s on one H100.", "single point with LAK, 2 runs (255 atoms): 1,233 to 3,363 s each on 32 vCPUs (AMD EPYC, Intel Xeon)."]}